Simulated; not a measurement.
{"material": "Zn0.67Mg0.33O with Sr on 8.33% of the cation sites, stress-free", "wanted": "its permittivity, stiffness and piezoelectric constants", "series": ["Zn0.67Mg0.33O with 4 X on cation sites, in a cell of 48 formula units, stress-free: the element X changes", "Zn0.67Mg0.33O with n Sr on cation sites, in a cell of 48 formula units, stress-free: the number n changes"], "method": "Plane-wave PAW DFT in our DFT code, at 0 K, in a neutral periodic cell of 48 formula units, Zn28Mg16Sr4O48, with a smooth cutoff centred at 570 eV (510 in HSE06). Structures were searched with the learned potential PET-MAD, and relaxed on the forces of r²SCAN+rVV10. The cations are in one fixed quasi-random arrangement. The cell's a and c are relaxed, and it keeps its hexagonal shape. Values in r²SCAN, PBEsol, LDA and HSE06 are each relaxed again in that functional, on its own lattice. Gaps are between the last filled and the first empty level on four k-points that include Γ, after a search for lower electronic states. Optical permittivities and Born charges are by perturbation theory, on k-points that our DFT code refines. The ions' harmonic response, the stiffness and the Berry phases are by finite differences on a shifted 2×2×2 k-mesh, and in HSE06 on those four points.", "definitions": "Permittivities are relative and at fixed strain, stiffnesses are at fixed field, and piezoelectric constants are the proper ones. All are those of one domain, with no part from moving walls, hopping defects or a change of phase. Axis 3 is c, from a cation to the anion that it bonds along c, and the tensors are averaged about it. d33f = e33/C33 and e31f = e31 − e33·C13/C33 are a clamped film's, kt² = e33²/(e33² + ε₀·ε33·C33), and the sound speed is the longitudinal one at open circuit. The effective polar frequency is that at which one vibration with all the Born charges' strength would give the ions' part of the permittivity. The shifts are means along axis 3, for a field or a strain along it, and linearity is tested only there. Coordinations are Hoppe's effective ones.", "known_errors": ["Mean errors of r²SCAN+rVV10 against measurements at room temperature, with marks that were set beforehand: undoped wurtzites' stiffness, 5% on 15 values (mark 10%); undoped wurtzites' piezoelectric constants, 17% on 6 values (mark 20%); undoped wurtzites' static permittivity, 8% on 5 values (mark 15%); d33 in wurtzite alloys other than AlScN, 57% on 4 values (mark 30%), which misses; their gain in d33, 37% on 6 changes with doping (mark 50%); wurtzites' optical permittivity, 12% on 11 values (mark 10%) and 37% on 5 changes with doping (mark 50%), which misses.", "For ZnO and its alloys alone, the sizes were off by these amounts: static permittivity +12 to +18% (2 values); constants e +9 to +43% (3 values); constants d +71 to +122% (2 values); stiffness −19 to +14% (5 values); optical permittivity +13 to +20% (7 values).", "Most alloys' measured values are films' or resonators', and laboratories differ by up to about half, so that error may not all be the method's. Strained films, GaN's piezoelectric constants and hosts other than AlN, GaN and ZnO weren't checked against measurements.", "Against denser k-meshes, in three alloys, the semilocal permittivities, stiffnesses and e33 moved by 0.2% at most, and the shears' e by under 2%.", "In 8 polar cells VASP, along our DFT code's patterns of shifts, differed on average by 12.6% in the ions' part of ε33, 1.2% in e33 and 0.3% in C33.", "In 12 nitride alloys, the standard deviation between two or three quasi-random arrangements was 0 to 8% in e33, 1 to 12% in d33f and 0 to 5% in ε33."], "phases": {"wurtzite": {"static_permittivity_33": {"r²SCAN+rVV10": 8.82, "r²SCAN": 8.93, "PBEsol": 9.58, "LDA": 9.07, "HSE06": 8.64}, "static_permittivity_11": {"r²SCAN+rVV10": 7.6, "r²SCAN": 7.68, "PBEsol": 8.27, "LDA": 7.86, "HSE06": 7.38}, "optical_permittivity_33": {"r²SCAN+rVV10": 3.68, "r²SCAN": 3.65, "PBEsol": 4.11, "LDA": 4.03, "HSE06": 3.37}, "optical_permittivity_11": {"r²SCAN+rVV10": 3.63, "r²SCAN": 3.6, "PBEsol": 4.04, "LDA": 3.97, "HSE06": 3.32}, "e33_C_per_m2": {"r²SCAN+rVV10": 1.56, "r²SCAN": 1.5, "PBEsol": 1.51, "LDA": 1.58, "HSE06": 1.42}, "e31_C_per_m2": {"r²SCAN+rVV10": -0.6, "r²SCAN": -0.57, "PBEsol": -0.56, "LDA": -0.6, "HSE06": -0.53}, "e15_C_per_m2": {"r²SCAN+rVV10": -0.51, "r²SCAN": -0.49, "PBEsol": -0.48, "LDA": -0.52, "HSE06": -0.44}, "d33_pm_per_V": {"r²SCAN+rVV10": 19.9, "r²SCAN": 18.2, "PBEsol": 19.4, "LDA": 19.7, "HSE06": 15.9}, "d31_pm_per_V": {"r²SCAN+rVV10": -8.7, "r²SCAN": -8.0, "PBEsol": -8.5, "LDA": -8.7, "HSE06": -6.9}, "d15_pm_per_V": {"r²SCAN+rVV10": -13.4, "r²SCAN": -12.4, "PBEsol": -13.1, "LDA": -13.6, "HSE06": -10.4}, "d33f_pm_per_V": {"r²SCAN+rVV10": 9.4, "r²SCAN": 9.02, "PBEsol": 9.49, "LDA": 9.23, "HSE06": 8.41}, "e31f_C_per_m2": {"r²SCAN+rVV10": -1.53, "r²SCAN": -1.43, "PBEsol": -1.45, "LDA": -1.56, "HSE06": -1.3}, "thickness_coupling_kt2_percent": {"r²SCAN+rVV10": 15.8, "r²SCAN": 14.6, "PBEsol": 14.5, "LDA": 15.4, "HSE06": 13.5}, "C33_GPa": {"r²SCAN+rVV10": 166, "r²SCAN": 166, "PBEsol": 159, "LDA": 172, "HSE06": 169}, "C11_GPa": {"r²SCAN+rVV10": 181, "r²SCAN": 180, "PBEsol": 173, "LDA": 187, "HSE06": 183}, "C12_GPa": {"r²SCAN+rVV10": 113, "r²SCAN": 109, "PBEsol": 105, "LDA": 117, "HSE06": 105}, "C13_GPa": {"r²SCAN+rVV10": 99, "r²SCAN": 96, "PBEsol": 93, "LDA": 104, "HSE06": 92}, "C44_GPa": {"r²SCAN+rVV10": 38, "r²SCAN": 39, "PBEsol": 37, "LDA": 38, "HSE06": 42}, "sound_speed_along_c_km_per_s": {"r²SCAN+rVV10": 6.47, "r²SCAN": 6.46, "PBEsol": 6.31, "LDA": 6.47, "HSE06": 6.49}, "gap_eV": {"r²SCAN+rVV10": 2.13, "r²SCAN": 2.17, "PBEsol": 1.6, "LDA": 1.7, "HSE06": 3.36}, "lattice_constants_A": {"r²SCAN+rVV10": [3.302, 5.197], "r²SCAN": [3.311, 5.217], "PBEsol": [3.308, 5.214], "LDA": [3.267, 5.15], "HSE06": [3.318, 5.23]}, "what_explains_them_in_r²SCAN+rVV10": {"c_over_a": 1.574, "mean_u": 0.3873, "least_and_most_buckling_of_a_column_A": [0.38, 0.64], "volume_per_cation_site_A3": 24.53, "density_g_per_cm3": 4.707, "by_element": {"Zn": {"coordination": 4.0, "bond_A": 1.979, "bader_charge_e": 1.27, "born_charge_11_33_e": [2.01, 2.05], "shift_against_O_pm_per_MV_per_cm": 0.33, "shift_against_O_pm_per_percent_of_strain": 1.22}, "Mg": {"coordination": 4.0, "bond_A": 1.974, "bader_charge_e": 1.73, "born_charge_11_33_e": [1.88, 1.97], "shift_against_O_pm_per_MV_per_cm": 0.33, "shift_against_O_pm_per_percent_of_strain": 1.72}, "Sr": {"coordination": 4.1, "bond_A": 2.332, "bader_charge_e": 1.53, "born_charge_11_33_e": [2.34, 2.39], "shift_against_O_pm_per_MV_per_cm": 0.41, "shift_against_O_pm_per_percent_of_strain": 2.29}, "O": {"coordination": 3.8, "bond_A": 1.984, "bader_charge_e": -1.44, "born_charge_11_33_e": [-2.0, -2.05]}}, "largest_shear_stress_that_the_held_shape_leaves_GPa": 0.3, "effective_polar_frequency_11_33_per_cm": [415, 375], "ions'_part_of_the_permittivity_33": {"linear": 5.14, "between fields of ±1 MV/cm": 5.14}, "with_the_ions_clamped": {"e33_C_per_m2": -0.45, "C33_GPa": 269}, "ions'_part_of_e33_C_per_m2": {"linear": 2.01, "between strains of ±0.5%": 2.01}}}}, "changes": {"from": "ZnO with Mg on 33.3% of the cation sites, stress-free", "the wurtzite phase's static permittivity along c": {"r²SCAN+rVV10": 0.6, "r²SCAN": 0.61, "PBEsol": 0.56, "LDA": 0.58, "HSE06": 0.58, "methods_agree_on_the_sign": "yes"}, "the wurtzite phase's e33, in C/m²": {"r²SCAN+rVV10": 0.11, "r²SCAN": 0.11, "PBEsol": 0.13, "LDA": 0.13, "HSE06": 0.11, "methods_agree_on_the_sign": "yes"}, "the wurtzite phase's d33 with its plane clamped, in pm/V": {"r²SCAN+rVV10": 2.05, "r²SCAN": 1.98, "PBEsol": 2.23, "LDA": 2.21, "HSE06": 1.76, "methods_agree_on_the_sign": "yes"}, "the wurtzite phase's thickness coupling kt², in %": {"r²SCAN+rVV10": 3.0, "r²SCAN": 2.9, "PBEsol": 3.3, "LDA": 3.5, "HSE06": 2.6, "methods_agree_on_the_sign": "yes"}, "the wurtzite phase's C33, in GPa": {"r²SCAN+rVV10": -31, "r²SCAN": -31, "PBEsol": -31, "LDA": -34, "HSE06": -29, "methods_agree_on_the_sign": "yes"}}, "r²SCAN+rVV10_structure_of_the_wurtzite_phase": {"cell_A": [[9.906, 0.0, 0.0], [0.0, 11.438, 0.0], [0.0, 0.0, 10.394]], "fractional_positions": {"Zn": "0.0016 0.9988 0.9990; 0.1653 0.2390 0.0142; 0.9967 0.1592 0.2477; 0.0018 0.9947 0.4948; 0.1648 0.2471 0.4915; 0.0035 0.1463 0.7471; 0.1750 0.9228 0.2479; 0.0119 0.5033 0.5012; 0.0035 0.6737 0.7565; 0.1714 0.9177 0.7504; 0.3399 0.1686 0.2542; 0.5033 0.4164 0.2622; 0.5011 0.2467 0.5011; 0.3340 0.5037 0.0183; 0.4971 0.7613 0.0009; 0.5016 0.9188 0.2457; 0.4974 0.7535 0.4984; 0.4966 0.9152 0.7519; 0.8352 0.2436 0.0048; 0.6588 0.1692 0.2454; 0.6645 0.9970 0.4981; 0.8326 0.2319 0.4928; 0.6602 0.1567 0.7499; 0.8223 0.9246 0.2472; 0.6645 0.5066 0.4992; 0.8339 0.7538 0.5136; 0.6618 0.6787 0.7438; 0.8316 0.9227 0.7475", "Mg": "0.1671 0.4095 0.2372; 0.9970 0.4978 0.0206; 0.1742 0.7527 0.9880; 0.1709 0.7535 0.5165; 0.3282 0.0020 0.0010; 0.4863 0.2485 0.9914; 0.3338 0.9982 0.4944; 0.3337 0.1548 0.7429; 0.4941 0.4179 0.7315; 0.3409 0.6756 0.2507; 0.3327 0.5037 0.4876; 0.3435 0.6662 0.7489; 0.6646 0.0052 0.9955; 0.8321 0.4083 0.2708; 0.8298 0.7651 0.9887; 0.6624 0.6754 0.2590", "Sr": "0.1866 0.4047 0.7769; 0.9996 0.6851 0.2490; 0.8371 0.4015 0.7254; 0.6535 0.5028 0.9985", "O": "0.9992 0.9935 0.1913; 0.1670 0.2382 0.2028; 0.0011 0.1592 0.4366; 0.1690 0.4133 0.4357; 0.0035 0.9844 0.6851; 0.1647 0.2217 0.6793; 0.0022 0.1646 0.9405; 0.1665 0.4136 0.0059; 0.9920 0.4857 0.2081; 0.1985 0.7671 0.1740; 0.0027 0.6733 0.4719; 0.1689 0.9132 0.4396; 0.0197 0.5186 0.6896; 0.1758 0.7510 0.7074; 0.9984 0.6674 0.9598; 0.1669 0.9195 0.9404; 0.3385 0.0068 0.1907; 0.4975 0.2579 0.1840; 0.3368 0.1646 0.4434; 0.5017 0.4138 0.4518; 0.3354 0.9943 0.6844; 0.4977 0.2468 0.6931; 0.3247 0.1632 0.9346; 0.4599 0.4052 0.9198; 0.3394 0.5056 0.2095; 0.5027 0.7531 0.1915; 0.3297 0.6726 0.4400; 0.4995 0.9174 0.4365; 0.3473 0.5129 0.6726; 0.4966 0.7566 0.6869; 0.3393 0.6627 0.9409; 0.4950 0.9261 0.9427; 0.6609 0.0074 0.1853; 0.8305 0.2462 0.1981; 0.6610 0.1624 0.4363; 0.8352 0.4101 0.4655; 0.6606 0.9932 0.6895; 0.8327 0.2025 0.6786; 0.6607 0.1724 0.9418; 0.8531 0.4050 0.9516; 0.6710 0.5038 0.2273; 0.8016 0.7677 0.1759; 0.6691 0.6735 0.4486; 0.8316 0.9158 0.4394; 0.6482 0.5149 0.6936; 0.8358 0.7544 0.7036; 0.6624 0.6958 0.9310; 0.8326 0.9300 0.9378"}}, "run_times": ["one phase's search with PET-MAD, and its r²SCAN+rVV10 relaxations in our DFT code, 2 runs (96 atoms): 157 to 353 s each on 8 vCPUs (Intel Xeon).", "r²SCAN+rVV10 relaxations and responses to fields and strains, for 1 phase, in our DFT code (96 atoms): 3,497 s on 16 vCPUs (AMD EPYC).", "the phases relaxed again in r²SCAN, in our DFT code, with steps from PET-MAD (96 atoms): 45 s on 8 vCPUs (Intel Xeon).", "r²SCAN relaxations and responses to fields and strains, for 1 phase, in our DFT code (96 atoms): 1,938 s on 16 vCPUs (AMD EPYC).", "the phases relaxed again in PBEsol, in our DFT code, with steps from PET-MAD (96 atoms): 34 s on 8 vCPUs (AMD EPYC).", "PBEsol relaxations and responses to fields and strains, for 1 phase, in our DFT code (96 atoms): 2,460 s on 16 vCPUs (AMD EPYC).", "the phases relaxed again in LDA, in our DFT code, with steps from PET-MAD (96 atoms): 49 s on 8 vCPUs (Intel Xeon).", "LDA relaxations and responses to fields and strains, for 1 phase, in our DFT code (96 atoms): 1,723 s on 16 vCPUs (AMD EPYC).", "HSE06 relaxations and responses to fields and strains, for 1 phase, in our DFT code (96 atoms): 15,272 s on 16 vCPUs (Intel Xeon)."]}